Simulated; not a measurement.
{"formula": "Sc3Cu4Zn2", "space_group": "C2/m", "property": "optical response and colour of a metal", "method": {"name": "r²SCAN", "program": "dft", "known_error": "In our tests on 21 metals, its reflectance near 633 nm missed the measured one by 4 percentage points in the median, but by 19 to 28 in copper, TiN and AuAl₂, and in an earlier test by 38 in VN."}, "notes": ["The spectrum is that of independent particles, without local fields or spin–orbit coupling. The free electrons' damping isn't calculated, but taken as 0.1 eV. The transitions between bands are smeared by 0.1 eV, and their lifetimes, which would smooth peaks and dips, are left out.", "A reflectance is a flat surface's at normal incidence, and the colour is that of its mirror reflection in daylight. They and ε are means over polarisations. The film is free-standing and has that mean ε, and the sunlight is AM1.5G. The sphere is far smaller than the wavelength, and a value for a range is a mean over photon energy.", "r²SCAN puts the filled d bands of Cu too high, so any transitions from them begin too low, in a true metal by some tenths of an eV.", "The lowest plasmon is taken as the first energy at which ε₁ rises through zero with an ε₂ under 2, or under 5 if that zero is sharp. The strongest peak of energy loss can lie far higher. Over 8 eV ε₁ often grazes zero, so the plasmon can be many eV wide, and another zero could have counted. Its energy hasn't been tested against measurement."], "values": {"unscreened_plasma_energy_of_free_electrons_eV": 3.79, "least_unscreened_plasma_energy_over_polarisations_eV": 2.91, "polarisation_of_plasmon_and_onset": "in the direction in which the crystal conducts best", "lowest_plasmon_eV": 12.97, "interband_onset_eV": null, "reflectance_percent": {"450 nm": 44, "550 nm": 54, "633 nm": 60, "650 nm": 61}, "permittivity_at_633_nm": {"ε1": -7.0, "ε2": 13}, "interband_ε2": {"0.5 eV": 94, "0.75 eV": 54, "1 eV": 36, "1.25 eV": 25, "1.5 eV": 18, "2 eV": 12, "3 eV": 8.5, "5 eV": 8.3}, "plasmonic_quality_−ε1/ε2_at_633_nm": 0.54, "colour_CIELAB": {"L*": 78, "a*": 3, "b*": 10, "C*": 11}, "sunlight_absorbed_by_an_opaque_piece_percent": 37, "daylight_through_a_10_nm_film_percent": 36, "width_of_hyperbolic_range_eV": 0.0, "absorption_of_a_small_sphere_in_water_um2_per_um3": {"400 to 700 nm": 25, "700 to 1350 nm": 5.3}, "mean_interband_ε2_from_800_to_2500_nm": 41}, "structure": {"cell": {"a": 8.78, "b": 4.182, "c": 7.974, "beta": 97.94}, "sites": [["Sc", "2a", 0, 0, 0], ["Sc", "4i", 0.3706, 0, 0.6154], ["Cu", "4i", 0.0699, 0, 0.6423], ["Cu", "4i", 0.2847, 0, 0.9224], ["Zn", "4i", 0.3042, 0, 0.2355]], "relaxed_in": "r²SCAN", "starting_structure": "a calculated one from the Alexandria database"}, "ground_state": {"method": "r²SCAN", "program": "dft", "energy_above_hull_meV_per_atom": 61, "magnetic_order": "none"}, "notes_on_the_results": {"notes": ["The free electrons' plasma energy is 3.79 eV (4.5 along b, 3.8 along c and 2.9 perpendicular to the bc plane). The plasmon is given for light polarised in the direction in which the crystal conducts best. That polarisation's ε₁ first rises through zero at 2.43 eV, but with an ε₂ of 7.3 that is too damped to count as a plasmon. The lowest zero that is sharp, or has little loss, is the plasmon at 12.97 eV.", "For light polarised in the direction in which the crystal conducts best, the ε₂ of the transitions between bands is already over 1 at 0.3 eV, the lowest energy that is looked at, so no onset is given. A clear window, in which it stays under 1 just above the plasmon, is looked for only where the plasmon lies under 5 eV.", "At 633 nm, depending on the polarisation, the reflectance runs from 57 to 63%, a contrast of 5 points by the unrounded values.", "The absorption of a small sphere of it in water has no strong, clear peak between 0.5 and 5 eV, but rises to 62 μm² per μm³ by 5 eV. The sphere's plasmon needs ε₁ near −3.5 and a small ε₂.", "From 2.44 eV to 4.56 eV, ε₁ is negative for one polarisation and positive for another. But to count as hyperbolic it has to be larger in size than ε₂ in both, and no such range is 0.05 eV wide. Within that stretch it comes nearest at 3.00 eV, where ε is −2.6 + 8.8i nearly perpendicular to the bc plane and 2.2 + 9.3i along b."]}, "run_times": {"this_property": ["r²SCAN single point with independent-particle optics (9 atoms, 450 k-points, 225-point k-mesh for the optics, 127 bands, k·p interpolation between the k-points): 3.8 min on 4 vCPUs (Intel Xeon)."]}}